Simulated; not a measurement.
{"formula": "Ba4InSbO8", "space_group": "Cmmm", "property": "Seebeck coefficient against doping and temperature", "of": {"carriers": "electrons"}, "method": {"name": "Boltzmann equation at a constant relaxation time, on r²SCAN's bands with spin–orbit coupling", "program": "The DFT code and BoltzTraP2 26.3.1", "known_error": "In our only tests with gaps over 1 eV in r²SCAN, on three oxides and TiCoSb, whose gaps reach 2.2 eV, it fell short of all 14 measured coefficients, typically by a third."}, "notes": ["BoltzTraP2 interpolated the bands from 164 k-points that symmetry leaves distinct, and misses further points near the edges by about 2 meV.", "Each mass is that of one parabolic band with as many electrons and the same conductivity or Seebeck coefficient.", "The values without an axis are for grains of all orientations side by side.", "While one sign of carrier conducts, the coefficient depends on how the relaxation time changes with energy, and not on its length. The second set of values has scattering in proportion to the density of states, which in doped crystals missed measurements by more, nearly always falling short, and sometimes had the wrong sign.", "The highest power factor is sought among the dopings of 10¹⁷ to 10²¹ per cm³ that give the coefficient the carriers' own sign, and leave the Fermi level within 0.5 eV of the gap.", "Doping only moves the Fermi level in the static crystal's bands, which is crude at 10²¹ per cm³. Phonon drag and polarons are left out, and whether the crystal can be so doped or so heated isn't calculated.", "The remaining notes are on the crystal's structure and ground state.", "The gap in r²SCAN is typically 20 to 30% too narrow, by our tests."], "caution": "Some of these results are doubtful; see the notes after them.", "structure": {"cell": {"a": 5.903, "b": 13.291, "c": 5.919}, "sites": [["Ba", "4i", 0, 0.3538, 0], ["Ba", "4j", 0, 0.1457, 0.5], ["In", "2a", 0, 0, 0], ["Sb", "2c", 0.5, 0, 0.5], ["O", "4i", 0, 0.1598, 0], ["O", "4j", 0, 0.348, 0.5], ["O", "8o", 0.2608, 0, 0.2641]], "relaxed_in": "r²SCAN", "starting_structure": "a calculated one from the Materials Project"}, "values": {"net_doping_per_cm3": [1e+18, 1e+19, 1e+20, 1e+21], "seebeck_coefficient_microvolt_per_K": {"300 K": [-381, -192, -59, null], "600 K": [-472, -277, -110, null], "900 K": [-528, -331, -153, null]}, "seebeck_coefficient_with_scattering_by_density_of_states_microvolt_per_K": {"300 K": [-330, -149, -34, null], "600 K": [-420, -227, -68, null], "900 K": [-470, -275, -98, null]}, "seebeck_coefficient_by_axis_microvolt_per_K": {"a": {"300 K": [-382, -194, -61, null], "600 K": [-476, -281, -115, null], "900 K": [-535, -339, -162, null]}, "b": {"300 K": [-378, -189, -53, null], "600 K": [-464, -269, -98, null], "900 K": [-511, -315, -130, null]}, "c": {"300 K": [-382, -194, -61, null], "600 K": [-476, -281, -115, null], "900 K": [-535, -339, -162, null]}}, "conductivity_over_relaxation_time_1e18_per_ohm_m_s": {"300 K": [0.066, 0.65, 6.0, null], "600 K": [0.063, 0.62, 5.8, null], "900 K": [0.059, 0.59, 5.6, null]}, "conductivity_over_relaxation_time_by_axis_1e18_per_ohm_m_s": {"a": {"300 K": [0.066, 0.66, 6.2, null], "600 K": [0.064, 0.64, 6.2, null], "900 K": [0.062, 0.62, 6.0, null]}, "b": {"300 K": [0.067, 0.65, 5.6, null], "600 K": [0.061, 0.6, 5.3, null], "900 K": [0.055, 0.54, 4.7, null]}, "c": {"300 K": [0.065, 0.65, 6.2, null], "600 K": [0.063, 0.63, 6.1, null], "900 K": [0.061, 0.61, 5.9, null]}}, "fermi_level_above_the_conduction_band_bottom_eV": {"300 K": [-0.05, 0.02, 0.18, null], "600 K": [-0.15, -0.03, 0.16, null], "900 K": [-0.28, -0.1, 0.14, null]}, "conductivity_mass_in_electron_masses": {"300 K": [0.43, 0.43, 0.47, null], "600 K": [0.45, 0.45, 0.48, null], "900 K": [0.47, 0.48, 0.51, null]}, "seebeck_mass_in_electron_masses": {"300 K": [0.42, 0.42, 0.43, null], "600 K": [0.42, 0.42, 0.44, null], "900 K": [0.43, 0.44, 0.45, null]}, "highest_power_factor_over_relaxation_time_1e10_W_per_m_K2_s": {"300 K": 2.6, "600 K": 7.2, "900 K": 13}, "doping_at_that_power_factor_per_cm3": {"300 K": 2e+19, "600 K": 7e+19, "900 K": 1e+20}, "seebeck_coefficient_at_that_power_factor_microvolt_per_K": {"300 K": -130, "600 K": -136, "900 K": -129}, "gap_of_these_bands_eV": 3.36}, "ground_state": {"method": "r²SCAN", "program": "dft", "energy_above_hull_meV_per_atom": 0, "magnetic_order": "none"}, "notes_on_the_results": {"notes": ["The bands have a gap of 3.36 eV, against a gap of 3.36 eV without spin–orbit coupling.", "Within 0.3 eV of their bottom, the conduction bands have minima at Γ (one valley).", "A null Seebeck coefficient at one doping is where the Fermi level would lie over 0.5 eV beyond the gap, which wasn't calculated."]}, "run_times": {"this_property": ["r²SCAN+SOC single point with band energies, 3 runs (14 atoms, 36 k-points): from 12 s (bands at 25 k-points) to 32 s (bands at 133 k-points) on 16 vCPUs (AMD EPYC), summing to 64 s.", "BoltzTraP2, band interpolation and Boltzmann transport (14 atoms, 14 bands, 164 irreducible k-points): 5 s on 4 vCPUs (AMD EPYC).", "BoltzTraP2, band interpolation and search for valleys (14 atoms, 14 bands, 164 irreducible k-points): 3 s on 4 vCPUs (AMD EPYC).", "Together these used 18 vCPU-minutes."]}}